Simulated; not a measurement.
{"formula": "Sr2MgMoN4", "space_group": "Pmmn", "property": "Bader charges", "method": {"name": "r²SCAN, with Bader's analysis of the density", "program": "our DFT code", "known_error": "In our tests on over 100 crystals, our DFT code's and VASP's mean charges of an element differed by 0.01 e in the median, and by about 0.3 e at most, in perchlorates, where our DFT code's match a calculation with all the electrons."}, "notes": ["A Bader charge is not an oxidation state: in a salt it's usually smaller, and in an alloy it also counts how the atoms share the space.", "Our own script averages the atoms' charges, and gives any maximum of the density on a bond between two like atoms of a non-metal or metalloid to those atoms.", "The remaining notes are on the crystal's structure and ground state.", "The gap in r²SCAN is typically 20 to 30% too narrow, by our tests."], "values": {"mean_charges_e": {"Sr": 1.5, "Mg": 1.69, "Mo": 2.13, "N": -1.71}, "mean_basin_volumes_Å3": {"Sr": 18.0, "Mg": 5.7, "Mo": 12.1, "N": 18.8}}, "structure": {"origin_choice": 2, "cell": {"a": 5.918, "b": 7.101, "c": 6.148}, "sites": [["Sr", "4e", 0.25, 0.0017, 0.2366], ["Mg", "2a", 0.25, 0.25, 0.7862], ["Mo", "2b", 0.25, 0.75, 0.798], ["N", "4e", 0.25, 0.5228, 0.6441], ["N", "4f", 0.5048, 0.25, 0.0144]], "relaxed_in": "r²SCAN", "starting_structure": "a calculated one from the Alexandria database"}, "ground_state": {"method": "r²SCAN", "program": "our DFT code", "energy_above_hull_meV_per_atom": 40, "magnetic_order": "none"}, "notes_on_the_results": {"notes": ["The remaining notes are on the crystal's structure and ground state.", "The crystal's relaxation began in space group Pmn2_1 with 16 atoms in the primitive cell, and ended within 0.03 Å of the higher symmetry of space group Pmmn."]}, "run_times": {"this_property": ["Our DFT code, r²SCAN single point with Bader charges (16 atoms, 150 k-points): 23 s on 4 vCPUs (AMD EPYC)."]}}